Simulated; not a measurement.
{"formula": "YbPO4", "space_group": "I4_1/amd", "property": "a calculation that gave no result", "of": "the optical frequencies, with the atoms that move in each", "method": {"name": "lattice dynamics at Γ, starting from the crystal as relaxed in vdW-DF3-opt2", "program": "VASP 6.6.1", "in_general": "The harmonic frequencies at the zone centre of the primitive cell are calculated in the ground state's own method and magnetic order, for a metal or an insulator. They leave out the longitudinal shift, anharmonicity and the rest of the zone, so they can't show that a crystal is stable. Against 15 or more crystals' measurements, r²SCAN's and HSE06's highest frequency was typically 2 or 3% off, more if soft. Our DFT code gives the force constants, or VASP the forces on displaced atoms, from which our own scripts take them. The scripts impose the crystal's symmetry and the acoustic sum rule, and find the modes."}, "notes": ["Its times may leave out other runs that it had begun."], "structure": {"origin_choice": 2, "cell": {"a": 6.844, "c": 6.029}, "sites": [["Yb", "4a", 0, 0.75, 0.125], ["P", "4b", 0, 0.25, 0.375], ["O", "16h", 0, 0.0733, 0.2143]], "relaxed_in": "vdW-DF3-opt2", "starting_structure": "a measured one from the Crystallography Open Database"}, "notes_on_the_results": {"notes": ["It was stopped before it finished."]}, "run_times": {"this_calculation": ["VASP, vdW-DF3-opt2 forces in one displaced cell for Γ phonons, unfinished (12 atoms, 9×9×9 k-mesh, spin-polarised): 4.0 h on 16 vCPUs (AMD EPYC)."]}}